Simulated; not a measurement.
{"formula": "Ca2CuAu3", "space_group": "Fmmm", "property": "Bader charges", "method": {"name": "r²SCAN, with Bader's analysis of the density", "program": "our DFT code", "known_error": "In our tests on over 100 crystals, our DFT code's and VASP's mean charges of an element differed by 0.01 e in the median, and by about 0.3 e at most, in perchlorates, where our DFT code's match a calculation with all the electrons."}, "notes": ["A Bader charge is not an oxidation state: in a salt it's usually smaller, and in an alloy it also counts how the atoms share the space.", "Our own script averages the atoms' charges, and gives any maximum of the density on a bond between two like atoms of a non-metal or metalloid to those atoms.", "Electrons between the atoms, as in an electride, count as an atom's unless the density has a maximum there.", "The values leave out spin–orbit coupling."], "values": {"mean_charges_e": {"Ca": 1.45, "Cu": -0.17, "Au": -0.91}, "mean_basin_volumes_Å3": {"Ca": 13.7, "Cu": 18.2, "Au": 28.4}}, "structure": {"cell": {"a": 7.272, "b": 9.126, "c": 15.76}, "sites": [["Ca", "8f", 0.25, 0.25, 0.25], ["Ca", "8g", 0.2484, 0, 0], ["Cu", "8i", 0, 0, 0.3329], ["Au", "8i", 0, 0, 0.1732], ["Au", "16m", 0, 0.2379, 0.413]], "relaxed_in": "r²SCAN", "starting_structure": "a calculated one from the Alexandria database"}, "ground_state": {"method": "r²SCAN", "program": "our DFT code", "energy_above_hull_meV_per_atom": 47, "magnetic_order": "none"}, "run_times": {"this_property": ["Our DFT code, r²SCAN single point with Bader charges (12 atoms, 320 k-points): 37 s on 4 vCPUs (AMD EPYC)."]}}